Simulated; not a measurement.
{"material": "amorphous SiO₂/largely crystalline HfO₂ with an oxide layer of 75% Ba and 25% Pb", "family": "dipole layers between amorphous silica and largely crystalline hafnia", "design": {"dopant": "Pb", "codopant": "Ba", "share": 75}, "added_cations_1e14_per_cm2": {"Ba": 5.44, "Pb": 1.81}, "method": "Learned potentials made this structure. NEP89 quenched the two films, and PET-MAD relaxed them, and then, with every mass set to 25 u, melted the middle of the stack at 5000 K, held it at 3200 K for 4.5 ps, cooled it to 1400 K in 9 ps and then to 100 K, and relaxed it. r²SCAN at 500 eV (PAW, Γ point, dipole correction) then relaxed it for up to 12 steps, towards 0.12 eV/Å. Atoms tagged 0 stayed where the potentials put them, and those tagged 2 moved as one body. The undoped stacks' and crystalline oxides' values were calculated beforehand in the DFT code, with the same PAW files. A threshold shift is the vacuum step of a blank, which is the same stack with a layer of HfO₂, less this stack's.", "check_against_measurements": "This method missed its check: for six elements, differences between mean shifts were 0.32 V off, where 0.25 was allowed and predicting no change gives 0.44. That supports a large change's direction, and not its size. The other quantities are unchecked. No measured shift was compared for Ba. No measured shift was compared for Pb.", "limits": "There is no silicon channel, gate metal or fixed charge, and the layer was put at the interface by hand. The potentials have no explicit long-range electrostatics. PET-MAD's energies favour large dipoles more than r²SCAN's do, so it probably exaggerates differences between layers. The slab's free faces can set its gap. The melt's height is fixed by an assumed volume for each oxide, which the added thickness mostly repeats.", "note": "This is one small glass. Its step scatters from glass to glass by 0.6 to 1.2 V, depending on the layer, so only the mean of many is a prediction. A state's shares are as the DFT code divides it among the atoms, and another division would give other shares.", "zero_of_the_shifts": "The blank only adds HfO₂ to HfO₂, which should shift nothing, yet its vacuum step lies 0.26 ± 0.05 V from that of the stack with no layer, for an unknown cause. So the zero of these shifts is unsure by about that much, and those from the blank were mostly more negative than the measured ones.", "threshold_shift_of_all_cells_V": {"mean": -1.368, "standard_error": 0.085, "cells": 128, "mean_from_the_stack_with_no_layer": -1.103}, "r2SCAN": {"vacuum_step_hafnia_less_silica_eV": -0.176, "slab_gap_eV": 3.547, "highest_filled_state_shares": {"Si": 0.0, "O": 0.8, "Hf": 0.03, "Ba": 0.04, "Pb": 0.13}, "lowest_empty_state_shares": {"Si": 0.12, "O": 0.57, "Hf": 0.03, "Ba": 0.18, "Pb": 0.1}, "threshold_shift_V": -1.916, "largest_force_left_eV_per_angstrom": 0.298, "dopants": {"Ba": {"effective_coordination_number": 5.11, "oxygen_bond_angstrom": 2.682, "share_of_its_oxygens_on_Si": 0.57, "share_of_its_oxygens_on_Hf": 0.52}, "Pb": {"effective_coordination_number": 4.54, "oxygen_bond_angstrom": 2.397, "share_of_its_oxygens_on_Si": 0.0, "share_of_its_oxygens_on_Hf": 1.0}}, "Si_O_Si_bridges": 45, "oxygens_on_one_Si": 6, "O_O_bonds": 0}, "structure_from_the_learned_potentials": {"cell_angstrom": [10.5, 10.5, 30.0], "elements": "Si O Si Si Si O O O O Si O O Si O O O O O Si O O Si O O Si Si O Si O Si O O O O Si O O Si O Si O O O Si Si O Si Si Si O Si O O O Si O O O O O O O O Si O O O O O Si O O O Hf Hf Hf Hf Hf Hf O Hf O Hf O O O O O Hf Hf O O O O Hf O O O Hf O O O O O Hf O O O O Hf Hf Hf Hf O O O O O O O O Hf O Hf O O O Hf O O O O Hf O O O O Hf O Hf O O Hf O Ba Ba Ba O O O O Ba O O Pb O Ba Pb Ba O", "tags": "1111011000111011111000110010011000100100011110010011110001100100001101111212212111112121222112222111121212112122121122111121122111221122222212221111111111111111", "positions_angstrom": [[0.241, 8.598, 11.366], [10.186, 9.954, 12.1], [6.865, 7.663, 12.167], [2.265, 7.336, 9.735], [8.864, 7.868, 6.546], [10.328, 2.099, 12.196], [1.788, 6.092, 10.699], [5.533, 2.681, 6.883], [7.373, 4.471, 6.243], [2.384, 2.802, 9.099], [3.488, 9.704, 13.031], [1.087, 5.048, 13.205], [5.451, 4.69, 12.012], [10.433, 10.126, 8.774], [4.546, 10.079, 10.635], [9.132, 1.377, 10.002], [9.672, 8.039, 10.263], [3.46, 1.859, 9.902], [8.276, 7.51, 9.637], [9.747, 3.645, 5.594], [7.304, 3.575, 8.687], [9.928, 2.061, 5.975], [6.301, 6.108, 12.359], [1.915, 8.661, 14.64], [4.35, 5.27, 9.003], [6.373, 3.944, 7.394], [1.765, 8.647, 10.709], [0.784, 9.171, 7.762], [3.167, 4.187, 8.884], [1.645, 6.254, 12.362], [1.048, 2.77, 9.966], [6.188, 0.344, 5.865], [8.029, 0.079, 7.71], [1.421, 7.861, 8.448], [10.139, 2.492, 10.642], [2.064, 2.247, 7.636], [4.922, 0.519, 8.217], [6.599, 1.82, 11.934], [10.311, 8.581, 6.625], [8.949, 4.845, 6.376], [3.718, 6.763, 9.083], [0.396, 7.407, 12.48], [8.125, 7.751, 13.118], [8.524, 4.515, 9.222], [4.772, 0.924, 9.758], [1.906, 10.106, 7.079], [2.13, 1.106, 6.502], [9.56, 0.789, 12.857], [5.07, 1.144, 6.717], [5.334, 5.141, 7.735], [4.826, 10.011, 12.217], [5.429, 0.961, 12.766], [6.149, 1.562, 10.38], [8.094, 5.913, 9.873], [7.746, 10.481, 6.104], [3.649, 1.097, 5.919], [9.071, 6.394, 5.871], [5.11, 4.885, 10.405], [6.674, 3.439, 12.122], [9.815, 1.931, 7.604], [0.899, 1.515, 5.504], [1.754, 7.359, 17.047], [9.45, 4.824, 7.933], [9.256, 0.728, 8.542], [8.181, 7.773, 8.031], [7.981, 8.925, 5.664], [3.02, 7.022, 12.81], [7.967, 1.093, 12.499], [8.751, 1.072, 5.387], [3.233, 8.255, 13.847], [7.089, 8.076, 10.577], [9.3, 3.862, 10.481], [3.353, 8.806, 18.602], [6.982, 9.124, 24.184], [5.12, 7.581, 18.948], [8.732, 6.54, 23.085], [5.23, 1.288, 23.082], [3.628, 5.005, 20.486], [5.23, 6.537, 23.086], [8.699, 6.283, 20.991], [6.907, 5.254, 20.45], [5.16, 1.02, 20.989], [1.714, 2.062, 18.889], [3.407, 0.93, 18.857], [1.729, 10.419, 24.553], [8.8, 1.124, 20.977], [10.485, 5.131, 22.606], [0.094, 6.048, 18.809], [10.482, 9.127, 24.185], [1.73, 6.538, 23.089], [10.478, 10.38, 22.6], [1.686, 0.974, 20.842], [2.896, 3.578, 19.357], [3.479, 10.376, 22.598], [10.481, 3.874, 24.187], [6.982, 2.401, 22.795], [1.729, 2.725, 24.61], [1.354, 2.384, 16.925], [10.275, 5.063, 20.456], [7.102, 1.192, 18.942], [8.362, 4.013, 19.855], [8.732, 7.976, 24.612], [10.412, 0.812, 18.791], [5.23, 10.417, 24.555], [6.952, 10.463, 20.52], [10.482, 7.657, 22.794], [9.065, 2.46, 17.183], [5.205, 6.441, 20.973], [8.729, 10.417, 24.559], [3.498, 10.172, 20.402], [8.732, 1.289, 23.084], [3.481, 9.124, 24.183], [0.052, 10.014, 20.439], [1.731, 7.978, 24.613], [5.385, 3.908, 20.353], [1.286, 10.244, 16.528], [6.983, 10.374, 22.599], [3.48, 7.65, 22.797], [1.857, 8.908, 20.691], [8.515, 9.209, 20.206], [1.699, 6.001, 20.87], [2.871, 9.072, 16.524], [10.48, 2.408, 22.792], [8.877, 2.227, 19.162], [4.03, 0.168, 15.984], [6.982, 7.651, 22.796], [8.728, 5.166, 24.556], [1.71, 7.415, 19.053], [0.182, 8.719, 18.912], [0.222, 3.26, 19.692], [5.231, 2.725, 24.609], [3.477, 5.124, 22.603], [10.118, 0.799, 16.591], [5.858, 8.216, 17.26], [6.978, 5.125, 22.601], [3.48, 2.402, 22.795], [5.229, 5.166, 24.559], [3.48, 3.873, 24.186], [8.732, 2.725, 24.612], [1.728, 1.29, 23.081], [8.797, 9.846, 16.686], [5.231, 7.976, 24.609], [6.981, 3.872, 24.184], [1.731, 5.168, 24.565], [10.03, 8.151, 15.031], [8.989, 5.186, 12.982], [6.347, 9.978, 15.546], [4.315, 7.998, 15.014], [4.401, 4.29, 13.09], [6.549, 6.102, 18.697], [8.71, 5.79, 15.402], [0.189, 4.754, 16.621], [5.811, 8.814, 12.647], [5.415, 9.122, 20.208], [5.113, 2.448, 18.612], [3.566, 6.25, 18.926], [6.264, 6.069, 15.833], [8.685, 7.985, 18.327], [2.707, 1.695, 14.694], [9.879, 0.775, 14.425]]}, "structure_after_r2SCAN": {"cell_angstrom": [10.5, 10.5, 30.0], "elements": "Si O Si Si Si O O O O Si O O Si O O O O O Si O O Si O O Si Si O Si O Si O O O O Si O O Si O Si O O O Si Si O Si Si Si O Si O O O Si O O O O O O O O Si O O O O O Si O O O Hf Hf Hf Hf Hf Hf O Hf O Hf O O O O O Hf Hf O O O O Hf O O O Hf O O O O O Hf O O O O Hf Hf Hf Hf O O O O O O O O Hf O Hf O O O Hf O O O O Hf O O O O Hf O Hf O O Hf O Ba Ba Ba O O O O Ba O O Pb O Ba Pb Ba O", "tags": "1111011000111011111000110010011000100100011110010011110001100100001101111212212111112121222112222111121212112122121122111121122111221122222212221111111111111111", "positions_angstrom": [[0.163, 8.543, 11.355], [10.116, 9.929, 12.033], [6.829, 7.719, 12.049], [2.246, 7.32, 9.742], [8.864, 7.868, 6.546], [10.278, 2.036, 12.176], [1.77, 6.056, 10.665], [5.533, 2.681, 6.883], [7.373, 4.471, 6.243], [2.384, 2.802, 9.099], [3.427, 9.703, 13.052], [0.98, 4.931, 13.082], [5.435, 4.762, 12.024], [10.433, 10.126, 8.774], [4.504, 10.057, 10.654], [9.112, 1.391, 9.983], [9.625, 8.043, 10.202], [3.405, 1.819, 9.904], [8.221, 7.517, 9.622], [9.747, 3.645, 5.594], [7.304, 3.575, 8.687], [9.928, 2.061, 5.975], [6.305, 6.167, 12.249], [1.528, 8.863, 14.411], [4.35, 5.27, 9.003], [6.373, 3.944, 7.394], [1.707, 8.607, 10.725], [0.784, 9.171, 7.762], [3.167, 4.187, 8.884], [1.533, 6.192, 12.323], [1.036, 2.786, 9.961], [6.188, 0.344, 5.865], [8.029, 0.079, 7.71], [1.421, 7.861, 8.448], [10.128, 2.494, 10.635], [2.064, 2.247, 7.636], [4.922, 0.519, 8.217], [6.488, 1.836, 11.896], [10.311, 8.581, 6.625], [8.949, 4.845, 6.376], [3.718, 6.763, 9.083], [0.273, 7.308, 12.412], [8.191, 7.792, 12.815], [8.516, 4.524, 9.222], [4.717, 0.89, 9.76], [1.906, 10.106, 7.079], [2.13, 1.106, 6.502], [9.403, 0.734, 12.742], [5.07, 1.144, 6.717], [5.334, 5.141, 7.735], [4.774, 9.994, 12.25], [5.351, 0.967, 12.741], [6.059, 1.601, 10.343], [8.054, 5.915, 9.867], [7.746, 10.481, 6.104], [3.649, 1.097, 5.919], [9.071, 6.394, 5.871], [5.06, 4.866, 10.421], [6.573, 3.449, 12.112], [9.815, 1.931, 7.604], [0.899, 1.515, 5.504], [0.989, 7.269, 16.845], [9.45, 4.824, 7.933], [9.256, 0.728, 8.542], [8.181, 7.773, 8.031], [7.981, 8.925, 5.664], [2.834, 7.039, 12.847], [7.864, 1.081, 12.326], [8.751, 1.072, 5.387], [2.921, 8.321, 13.842], [6.973, 8.12, 10.446], [9.29, 3.865, 10.475], [2.531, 8.671, 18.514], [6.038, 9.01, 24.002], [4.263, 7.47, 18.895], [7.788, 6.426, 22.903], [4.285, 1.174, 22.9], [2.687, 4.917, 20.321], [4.286, 6.424, 22.904], [7.765, 6.132, 20.791], [5.986, 5.098, 20.264], [4.256, 0.949, 20.744], [0.793, 1.929, 18.817], [2.436, 0.755, 18.731], [0.784, 10.305, 24.371], [7.831, 0.995, 20.78], [9.541, 5.017, 22.423], [-0.765, 5.912, 18.627], [9.537, 9.013, 24.002], [0.786, 6.424, 22.907], [9.533, 10.267, 22.418], [0.729, 0.854, 20.7], [1.97, 3.46, 19.211], [2.534, 10.262, 22.416], [9.537, 3.761, 24.004], [6.037, 2.287, 22.612], [0.784, 2.611, 24.428], [0.452, 2.208, 16.826], [9.345, 4.944, 20.274], [6.226, 0.9, 18.688], [7.387, 3.846, 19.618], [7.788, 7.862, 24.43], [9.511, 0.666, 18.641], [4.286, 10.303, 24.373], [6.052, 10.254, 20.341], [9.537, 7.543, 22.612], [8.083, 2.18, 16.958], [4.293, 6.335, 20.793], [7.784, 10.303, 24.377], [2.567, 10.013, 20.278], [7.788, 1.175, 22.902], [2.537, 9.01, 24.001], [-0.89, 9.847, 20.266], [0.786, 7.864, 24.431], [4.424, 3.803, 20.312], [0.558, 10.064, 16.443], [6.038, 10.26, 22.417], [2.536, 7.537, 22.615], [0.925, 8.77, 20.532], [7.613, 9.023, 20.042], [0.76, 5.895, 20.698], [2.22, 9.028, 16.477], [9.536, 2.295, 22.609], [7.942, 2.061, 18.958], [3.266, 0.164, 16.018], [6.037, 7.537, 22.613], [7.783, 5.053, 24.374], [0.808, 7.306, 18.868], [-0.716, 8.586, 18.713], [-0.746, 3.143, 19.491], [4.286, 2.611, 24.426], [2.532, 5.01, 22.421], [9.412, 0.678, 16.471], [5.291, 8.398, 17.503], [6.034, 5.011, 22.418], [2.535, 2.288, 22.613], [4.284, 5.052, 24.376], [2.535, 3.759, 24.004], [7.788, 2.612, 24.43], [0.784, 1.176, 22.899], [8.149, 9.656, 16.411], [4.287, 7.862, 24.427], [6.036, 3.759, 24.002], [0.786, 5.054, 24.383], [9.636, 8.091, 14.979], [8.841, 5.188, 12.912], [5.738, 10.483, 16.134], [3.782, 7.984, 15.159], [4.488, 4.571, 13.256], [5.596, 5.931, 18.507], [8.19, 5.745, 15.236], [-0.436, 4.648, 16.521], [5.751, 8.78, 12.648], [4.449, 8.964, 20.249], [4.171, 2.269, 18.686], [2.667, 6.137, 18.759], [5.637, 6.035, 15.542], [7.756, 7.806, 18.077], [1.838, 1.359, 14.554], [9.59, 0.734, 14.324]]}, "run_times": ["melt and quench of 2 cells with the learned potential PET-MAD, 64 runs (160 atoms): 2,989 to 5,808 s each on 4 vCPUs (AMD EPYC, Intel Xeon).", "r²SCAN relaxation, 128 runs (160 atoms): 133 to 1,210 s each on 16 vCPUs (AMD EPYC, Intel Xeon).", "HSE06 single point, 4 runs (160 atoms): 426 to 1,100 s each on 16 vCPUs (AMD EPYC, Intel Xeon)."]}